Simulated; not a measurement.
{"formula": "Zn2PdO4", "space_group": "Imma", "property": "phonon spectrum", "method": {"name": "harmonic phonons by finite displacements in r²SCAN", "program": "The DFT code for the forces and phonopy 4.13 for the interpolation, with our own scripts for the force constants and sums", "known_error": "In our tests of r²SCAN on insulators without moments, the highest optical frequency at Γ, without any longitudinal shift, was typically 1.3% from the measured one (91 crystals) and the entropy at 298 K 1.2% (62), with nine in ten within about 6 and 4%, but one soft polar mode was 30% too low."}, "notes": ["The force constants are from frozen waves at 5 distinct wavevectors, on a superlattice that is at least 11 Å across.", "The sums over the modes are given whether or not the crystal survives to each temperature, and leave out anharmonicity and thermal expansion.", "An instability between the calculated wavevectors could be missed, as could a weak one to a uniform strain.", "The Debye temperature is that of a Debye spectrum with the same mean frequency, and can lie far from the usual one, which rests on the sound waves.", "The dispersion's lines are in the reciprocal axes of the conventional cell, and run from Γ up to the wave that doubles the primitive cell. A point with * is interpolated, which is least sure for the lowest branches, and can make a real mode imaginary. Without the LO–TO splitting, its longitudinal modes may be too low at ζ = 0, and any interpolated point is less sure.", "Wavevectors q are in the reciprocal axes of the conventional cell.", "The remaining notes are on the crystal's structure and ground state.", "The gap of an oxide of Zn, Cd, In or tetravalent Sn in r²SCAN is often half the real one."], "caution": "Some of these results are doubtful; see the notes after them.", "structure": {"cell": {"a": 5.881, "b": 6.044, "c": 8.653}, "sites": [["Zn", "4c", 0.25, 0.25, 0.25], ["Zn", "4e", 0, 0.25, 0.6475], ["Pd", "4a", 0, 0, 0], ["O", "8h", 0, 0.0176, 0.2315], ["O", "8i", 0.2284, 0.25, -0.0008]], "relaxed_in": "r²SCAN", "starting_structure": "a guess, made by putting other elements into another crystal's structure, and relaxing or resizing it with learned potentials"}, "values": {"has_imaginary_modes": false, "highest_frequency_cm-1": 655, "optical_frequencies_at_gamma_cm-1": [97, 125, 140, 146, 155, 156, 158, 162, 166, 167, 217, 231, 254, 273, 282, 293, 326, 337, 378, 412, 430, 439, 464, 467, 477, 479, 491, 511, 517, 517, 525, 531, 555, 573, 575, 578, 583, 630, 631], "frequencies_at_zone_boundary_cm-1": {"q = (1/2, 0, 1/2)": [71, 74, 100, 103, 130, 136, 151, 162, 163, 164, 174, 181, 222, 225, 227, 253, 255, 306, 331, 342, 364, 392, 396, 430, 439, 451, 457, 462, 485, 495, 512, 522, 528, 528, 529, 543, 550, 576, 577, 601, 623, 655], "q = (0, 1/2, 1/2)": [72, 90, 101, 110, 115, 132, 150, 155, 157, 173, 174, 187, 216, 218, 226, 235, 244, 289, 293, 339, 357, 370, 399, 407, 453, 461, 484, 485, 488, 490, 506, 519, 536, 538, 543, 552, 560, 573, 608, 610, 618, 638], "q = (0, 0, 1)": [73, 100, 108, 122, 124, 144, 151, 158, 167, 169, 186, 187, 193, 212, 223, 257, 270, 318, 319, 324, 356, 390, 406, 408, 440, 445, 453, 468, 487, 492, 495, 515, 532, 533, 553, 564, 572, 572, 576, 578, 626, 637], "q = (1/2, 1/2, 0)": [99, 99, 119, 119, 135, 135, 153, 153, 159, 159, 201, 201, 206, 206, 240, 240, 250, 250, 336, 336, 392, 392, 402, 402, 447, 447, 476, 476, 497, 497, 522, 522, 528, 528, 548, 548, 566, 566, 602, 602, 613, 613]}, "dispersion_cm-1": {"(ζ, 0, 0)": {"ζ = 0": [0, 0, 0, 97, 125, 140, 146, 155, 156, 158, 162, 166, 167, 217, 231, 254, 273, 282, 293, 326, 337, 378, 412, 430, 439, 464, 467, 477, 479, 491, 511, 517, 517, 525, 531, 555, 573, 575, 578, 583, 630, 631], "ζ = 1/2*": [75, 90, 103, 114, 126, 144, 154, 154, 154, 168, 169, 171, 201, 242, 245, 247, 250, 305, 331, 339, 365, 395, 404, 419, 441, 455, 462, 465, 482, 489, 509, 512, 525, 529, 538, 547, 559, 575, 577, 595, 632, 643], "ζ = 1": [73, 100, 108, 122, 124, 144, 151, 158, 167, 169, 186, 187, 193, 212, 223, 257, 270, 318, 319, 324, 356, 390, 406, 408, 440, 445, 453, 468, 487, 492, 495, 515, 532, 533, 553, 564, 572, 572, 576, 578, 626, 637]}, "(0, ζ, 0)": {"ζ = 0": [0, 0, 0, 97, 125, 140, 146, 155, 156, 158, 162, 166, 167, 217, 231, 254, 273, 282, 293, 326, 337, 378, 412, 430, 439, 464, 467, 477, 479, 491, 511, 517, 517, 525, 531, 555, 573, 575, 578, 583, 630, 631], "ζ = 1/2*": [59, 93, 107, 125, 125, 132, 137, 151, 155, 168, 190, 192, 199, 204, 236, 240, 245, 287, 290, 346, 356, 369, 400, 406, 456, 461, 485, 485, 486, 488, 517, 520, 535, 539, 545, 550, 557, 584, 603, 609, 622, 625], "ζ = 1": [73, 100, 108, 122, 124, 144, 151, 158, 167, 169, 186, 187, 193, 212, 223, 257, 270, 318, 319, 324, 356, 390, 406, 408, 440, 445, 453, 468, 487, 492, 495, 515, 532, 533, 553, 564, 572, 572, 576, 578, 626, 637]}, "(0, 0, ζ)": {"ζ = 0": [0, 0, 0, 97, 125, 140, 146, 155, 156, 158, 162, 166, 167, 217, 231, 254, 273, 282, 293, 326, 337, 378, 412, 430, 439, 464, 467, 477, 479, 491, 511, 517, 517, 525, 531, 555, 573, 575, 578, 583, 630, 631], "ζ = 1/2*": [58, 63, 94, 110, 122, 138, 142, 145, 152, 167, 169, 191, 193, 208, 219, 267, 281, 288, 309, 330, 340, 377, 422, 423, 423, 458, 467, 471, 473, 491, 508, 516, 518, 523, 532, 572, 574, 576, 578, 588, 623, 638], "ζ = 1": [73, 100, 108, 122, 124, 144, 151, 158, 167, 169, 186, 187, 193, 212, 223, 257, 270, 318, 319, 324, 356, 390, 406, 408, 440, 445, 453, 468, 487, 492, 495, 515, 532, 533, 553, 564, 572, 572, 576, 578, 626, 637]}}, "density_of_states": {"bin_width_cm-1": 40, "percent_of_modes": [0, 2, 7, 12, 8, 7, 5, 4, 4, 4, 6, 8, 9, 11, 7, 6, 1]}, "mean_frequency_cm-1": 354, "mean_frequency_by_element_cm-1": {"Zn": 181, "Pd": 267, "O": 463}, "debye_temperature_of_the_mean_frequency_K": 679, "widest_gap_cm-1": 0, "zero_point_energy_meV_per_atom": 65.9, "vibrational_free_energy_meV_per_atom": {"50 K": 66, "100 K": 64, "200 K": 56, "298 K": 40, "600 K": -45, "1000 K": -214}, "vibrational_entropy_J_per_K_mol_atoms": {"50 K": 1.1, "100 K": 4.5, "200 K": 12.2, "298 K": 19.0, "600 K": 34.0, "1000 K": 46.2}, "isochoric_heat_capacity_J_per_K_mol_atoms": {"50 K": 2.7, "100 K": 7.5, "200 K": 15.0, "298 K": 19.1, "600 K": 23.2, "1000 K": 24.3}, "isochoric_specific_heat_at_298_K_J_per_g_K": 0.445, "mean_on_site_force_constant_N_per_m": {"Zn": 157, "Pd": 593, "O": 217}, "rms_displacement_along_one_axis_at_298_K_Å": {"Zn": 0.081, "Pd": 0.056, "O": 0.075}, "rms_displacement_along_one_axis_at_0_K_Å": {"Zn": 0.042, "Pd": 0.029, "O": 0.052}, "rms_displacement_by_axis_at_298_K_Å": {"Zn": {"a": 0.085, "b": 0.075, "c": 0.082}, "Pd": {"a": 0.06, "b": 0.052, "c": 0.057}, "O": {"a": 0.078, "b": 0.071, "c": 0.075}}}, "ground_state": {"method": "r²SCAN", "program": "dft", "energy_above_hull_meV_per_atom": 19, "magnetic_order": "none"}, "notes_on_the_results": {"notes": ["With so small a gap the electrons are smeared by 0.15 eV, as a metal's are, which can put some of them across it.", "The band gap in r²SCAN is too small for Born charges, so the LO–TO splitting is left out near Γ, and the top of each band of modes may be too low. So may the highest frequency, and any gap between the bands may be too wide or not be real.", "The zone's boundary is listed only where a wave doubles the cell. The softest mode there has 42% of its kinetic energy on Pd, 37% on Zn and 20% on O. Zn moves furthest.", "The spectrum has no gap wider than 6 cm⁻¹.", "The remaining notes are on the crystal's structure and ground state.", "The crystal lies 19 meV per atom above another structure of this formula, one from Alexandria in space group P4_122."]}, "run_times": {"this_property": ["r²SCAN single point (14 atoms, 360 k-points): 24 s on 4 vCPUs (AMD EPYC).", "r²SCAN single point, 64 runs: from 15 s (14 atoms, 360 k-points) to 49 s (28 atoms, 180 k-points) on 16 vCPUs (AMD EPYC), summing to 39 min.", "phonopy, phonon spectrum and thermal properties from given force constants (14 atoms): 2 s on 4 vCPUs (AMD EPYC).", "phonopy, phonon density of states from given force constants (14 atoms): 2 s on 4 vCPUs (AMD EPYC).", "phonopy, phonon dispersion from given force constants (14 atoms): 2 s on 4 vCPUs (AMD EPYC).", "Together these used 10 vCPU-hours."]}}